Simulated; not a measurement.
{"material": "monolayer WSSe (S side down) on CoSi₂(110)", "family": "contacts to monolayer semiconductors", "design": {"channel": "S-down-WSSe", "contact": "CoSi2", "face": "(110)"}, "system": "monolayer WSSe (S side down) on CoSi₂(110)", "channel": "WSSe (S side down)", "contact": "CoSi₂", "contact_structure": "fluorite", "contact_face": "(110)", "method": "One unstrained sheet on a slab of the contact, relaxed in r²SCAN+rVV10 by our DFT code, with 0.1 eV of Gaussian smearing, from a structure that the learned potential PET-MAD had chosen and relaxed. The free sheet's HSE06 band edges, with spin–orbit shifts from r²SCAN in VASP, are placed by the electrostatic potential at the sheet's innermost atoms. The values are the cells' weighted mean.", "check_against_measurements": {"summary": "Against published spectra of 18 monolayers on clean conductors (such as those of Bruix et al.), hole barriers were 0.20 eV off (root mean square, and 0.64 at worst), and the change from one channel to another 0.13 eV off, while three monolayer transistors' electron barriers (Xing et al. and Liu et al.) were 0.16 to 0.63 eV under the calculated ones. The change from one contact to another is much less sure: in those spectra it was 0.23 eV off, no better than predicting no change (0.20), and in devices, mostly of thicker flakes that were calculated as one sheet, it was 0.34 eV off against 0.42, a gain that rests on one laboratory's series, with only 5 of 14 large calculated changes measured at half their size or more. One more measured contact gave no result, as its relaxation didn't settle. A later comparison, with one spectrum each of MoSSe, WSSe, PtTe₂, phosphorene, arsenene and PbI₂ (such as that of Sakano et al.), was worse: their hole barriers were 0.38 eV off (0.73 for phosphorene), and a change of channel 0.41 eV, against 0.73 for predicting none. Beyond those, only the dichalcogenides of Mo and W, PtSe₂, InSe and GaSe were compared. The other properties, the metallic compounds and most of the other contacts weren't.", "properties": {"electron barrier": {"bar": "missed, with an error of 0.23 eV in a change of contact in spectra, against 0.20 for predicting no change, though it met the bar in devices and, over all the spectra, for a change of channel", "least_change_taken_as_resolved": "0.45 eV"}, "hole barrier": {"bar": "missed, with an error of 0.23 eV in a change of contact in spectra, against 0.20 for predicting no change, though it met the bar in devices and, over all the spectra, for a change of channel", "least_change_taken_as_resolved": "0.45 eV"}}, "failed": {"a barrier's change between two contacts, against spectra": "an error in a change of 0.23 eV, against a bar of 0.40 and 0.20 for predicting no change, though it beat that against devices"}}, "limits": "This is an ideal, clean and static contact to an undoped sheet, unlike a metal that is evaporated straight onto one. The free sheet's edges are moved rigidly, which leaves out the contact's screening of the gap and the mixing of their states. Barriers read from transistors can be far lower. Only pure Fe, Co and Ni have spin, and no charge density wave is looked for, though a contact's free top layer can relax into one. The sheet can shift one thin slab's work function by up to about 0.3 eV.", "notes": ["its edges are moved with the potential at its middle, so once carriers enter a band that lies on one side, the barriers can be off by about 0.3 eV"], "caution": "Some of these results are doubtful; see the notes after them.", "definitions": "The electron barrier is the sheet's conduction edge less the Fermi level, and the hole barrier the Fermi level less its valence edge. The spacing is between the two facing planes of atoms. The work of separation parts the two without letting either relax.", "free_sheet": {"structure": "Janus 2H", "lattice_A": [3.233, 3.233], "ionisation_energy_eV": 5.964, "electron_affinity_eV": 4.034}, "values": {"electron_barrier_eV": 0.601, "hole_barrier_eV": 1.329, "work_function_of_slab_underside_eV": 5.043, "vacuum_level_change_on_adding_sheet_eV": -1.076, "rigid_work_of_separation_J_per_m2": 0.573, "spacing_between_outer_planes_A": 2.834}, "cells": [{"contact_thickness": "5 planes", "contact_strains": [0.0314, -0.0084], "area_A2": 162.93, "weight": 0.5, "values": {"electron_barrier_eV": 0.6, "hole_barrier_eV": 1.33, "work_function_of_slab_underside_eV": 5.061, "vacuum_level_change_on_adding_sheet_eV": -1.094, "rigid_work_of_separation_J_per_m2": 0.573, "spacing_between_outer_planes_A": 2.827}, "largest_force_eV_per_A": 0.017, "structure_from_learned_potential": {"cell_A": [[-6.466, 0.0, 0.0], [-1.616, -25.199, 0.0], [0.0, 0.0, 27.772]], "symbols": ["W", "S", "Se", "W", "S", "Se", "W", "S", "Se", "W", "S", "Se", "W", "S", "Se", "W", "S", "Se", "W", "S", "Se", "W", "S", "Se", "W", "S", "Se", "W", "S", "Se", "W", "S", "Se", "W", "S", "Se", "W", "S", "Se", "W", "S", "Se", "W", "S", "Se", "W", "S", "Se", "W", "S", "Se", "W", "S", "Se", "Si", "Si", "Si", "Si", "Si", "Si", "Si", "Si", "Co", "Co", "Co", "Co", "Co", "Co", "Co", "Co", "Si", "Si", "Si", "Si", "Si", "Si", "Si", "Si", "Si", "Si", "Si", "Si", "Si", "Si", "Si", "Si", "Co", "Co", "Co", "Co", "Co", "Co", "Co", "Co", "Si", "Si", "Si", "Si", "Si", "Si", "Si", "Si", "Si", "Si", "Si", "Si", "Si", "Si", "Si", "Si", "Co", "Co", "Co", "Co", "Co", "Co", "Co", "Co", "Si", "Si", "Si", "Si", "Si", "Si", "Si", "Si", "Si", "Si", "Si", "Si", "Si", "Si", "Si", "Si", "Co", "Co", "Co", "Co", "Co", "Co", "Co", "Co", "Si", "Si", "Si", "Si", "Si", "Si", "Si", "Si", "Si", "Si", "Si", "Si", "Si", "Si", "Si", "Si", "Co", "Co", "Co", "Co", "Co", "Co", "Co", "Co", "Si", "Si", "Si", "Si", "Si", "Si", "Si", "Si"], "positions_A": [[-12.207, -38.89, 19.062], [-12.191, -37.034, 17.542], [-12.184, -37.019, 20.772], [-8.975, -38.893, 19.062], [-8.952, -37.044, 17.534], [-8.958, -37.02, 20.771], [-10.563, -36.098, 19.048], [-10.54, -34.321, 17.428], [-10.541, -34.149, 20.664], [-12.148, -33.308, 18.903], [-12.121, -31.581, 17.216], [-12.122, -31.302, 20.429], [-7.332, -36.104, 19.06], [-7.303, -34.332, 17.455], [-7.304, -34.148, 20.671], [-8.914, -33.321, 18.908], [-8.853, -31.615, 17.216], [-8.895, -31.31, 20.431], [-10.498, -30.53, 18.632], [-10.483, -28.804, 16.901], [-10.52, -28.546, 20.173], [-12.133, -27.734, 18.404], [-12.243, -25.876, 16.812], [-12.219, -25.822, 20.041], [-7.273, -30.525, 18.652], [-7.275, -28.771, 16.972], [-7.289, -28.53, 20.174], [-8.925, -27.732, 18.41], [-8.99, -25.861, 16.851], [-8.992, -25.818, 20.05], [-10.632, -24.894, 18.349], [-10.695, -22.932, 16.933], [-10.687, -23.101, 20.132], [-12.326, -22.079, 18.483], [-12.289, -20.088, 17.148], [-12.297, -20.353, 20.351], [-7.398, -24.876, 18.354], [-7.518, -22.938, 16.865], [-7.446, -23.096, 20.141], [-9.075, -22.067, 18.508], [-9.084, -20.083, 17.148], [-9.054, -20.339, 20.364], [-10.672, -19.27, 18.759], [-10.628, -17.309, 17.381], [-10.628, -17.525, 20.595], [-7.436, -19.273, 18.735], [-7.383, -17.306, 17.352], [-7.4, -17.535, 20.584], [-9.0, -16.48, 18.945], [-8.976, -14.556, 17.497], [-8.982, -14.686, 20.734], [-5.775, -16.484, 18.959], [-5.743, -14.571, 17.512], [-5.748, -14.682, 20.74], [-4.243, -3.074, 14.351], [0.046, 0.039, 14.379], [-6.238, -9.361, 14.409], [-2.032, -6.202, 14.371], [-3.984, -12.521, 14.385], [-5.987, -18.852, 14.375], [-1.763, -15.682, 14.371], [-3.744, -22.039, 14.403], [-4.28, -0.782, 14.604], [-1.56, -22.867, 14.612], [-6.376, -7.03, 14.503], [-2.15, -3.892, 14.636], [-4.098, -10.216, 14.462], [-6.122, -16.563, 14.465], [-1.873, -13.392, 14.486], [-3.844, -19.74, 14.469], [-2.189, -1.634, 14.329], [-5.971, -23.718, 14.322], [-4.223, -7.912, 14.388], [-6.469, -4.754, 14.361], [-1.966, -11.074, 14.399], [-3.981, -17.417, 14.396], [-6.215, -14.24, 14.397], [-1.726, -20.584, 14.356], [-1.01, -3.15, 12.623], [-3.233, 0.0, 12.623], [-3.031, -9.45, 12.623], [-5.254, -6.3, 12.623], [-0.808, -12.599, 12.623], [-2.829, -18.899, 12.623], [-5.052, -15.749, 12.623], [-7.072, -22.049, 12.623], [-1.061, -0.788, 12.637], [-4.9, -22.836, 12.637], [-3.081, -7.087, 12.637], [-5.304, -3.937, 12.637], [-0.859, -10.237, 12.637], [-2.879, -16.537, 12.637], [-5.102, -13.387, 12.637], [-7.123, -19.686, 12.637], [-5.355, -1.575, 12.623], [-2.728, -23.624, 12.623], [-0.909, -7.875, 12.623], [-3.132, -4.725, 12.623], [-5.153, -11.024, 12.623], [-7.173, -17.324, 12.623], [-2.93, -14.174, 12.623], [-4.95, -20.474, 12.623], [-4.243, -3.15, 10.744], [-8.082, -25.199, 10.744], [-6.264, -9.45, 10.744], [-2.021, -6.3, 10.744], [-4.041, -12.599, 10.744], [-6.062, -18.899, 10.744], [-1.819, -15.749, 10.744], [-3.839, -22.049, 10.744], [-4.294, -0.788, 10.738], [-1.667, -22.836, 10.738], [-6.314, -7.087, 10.738], [-2.071, -3.937, 10.738], [-4.092, -10.237, 10.738], [-6.112, -16.537, 10.738], [-1.869, -13.387, 10.738], [-3.89, -19.686, 10.738], [-2.122, -1.575, 10.744], [-5.961, -23.624, 10.744], [-4.142, -7.875, 10.744], [-6.365, -4.725, 10.744], [-1.92, -11.024, 10.744], [-3.94, -17.324, 10.744], [-6.163, -14.174, 10.744], [-1.718, -20.474, 10.744], [-1.01, -3.15, 8.835], [-4.85, -25.199, 8.835], [-3.031, -9.45, 8.835], [-5.254, -6.3, 8.835], [-0.808, -12.599, 8.835], [-2.829, -18.899, 8.835], [-5.052, -15.749, 8.835], [-7.072, -22.049, 8.835], [-1.061, -0.788, 8.896], [-4.9, -22.836, 8.896], [-3.081, -7.087, 8.896], [-5.304, -3.937, 8.896], [-0.859, -10.237, 8.896], [-2.879, -16.537, 8.896], [-5.102, -13.387, 8.896], [-7.123, -19.686, 8.896], [-5.355, -1.575, 8.835], [-2.728, -23.624, 8.835], [-0.909, -7.875, 8.835], [-3.132, -4.725, 8.835], [-5.153, -11.024, 8.835], [-7.173, -17.324, 8.835], [-2.93, -14.174, 8.835], [-4.95, -20.474, 8.835], [-4.243, -3.15, 7.045], [0.0, 0.0, 7.045], [-6.264, -9.45, 7.045], [-2.021, -6.3, 7.045], [-4.041, -12.599, 7.045], [-6.062, -18.899, 7.045], [-1.819, -15.749, 7.045], [-3.839, -22.049, 7.045], [-4.294, -0.788, 7.0], [-1.667, -22.836, 7.0], [-6.314, -7.087, 7.0], [-2.071, -3.937, 7.0], [-4.092, -10.237, 7.0], [-6.112, -16.537, 7.0], [-1.869, -13.387, 7.0], [-3.89, -19.686, 7.0], [-2.122, -1.575, 7.045], [-5.961, -23.624, 7.045], [-4.142, -7.875, 7.045], [-6.365, -4.725, 7.045], [-1.92, -11.024, 7.045], [-3.94, -17.324, 7.045], [-6.163, -14.174, 7.045], [-1.718, -20.474, 7.045]]}, "structure_after_dft": {"cell_A": [[-6.466, 0.0, 0.0], [-1.616, -25.199, 0.0], [0.0, 0.0, 27.772]], "symbols": ["W", "S", "Se", "W", "S", "Se", "W", "S", "Se", "W", "S", "Se", "W", "S", "Se", "W", "S", "Se", "W", "S", "Se", "W", "S", "Se", "W", "S", "Se", "W", "S", "Se", "W", "S", "Se", "W", "S", "Se", "W", "S", "Se", "W", "S", "Se", "W", "S", "Se", "W", "S", "Se", "W", "S", "Se", "W", "S", "Se", "Si", "Si", "Si", "Si", "Si", "Si", "Si", "Si", "Co", "Co", "Co", "Co", "Co", "Co", "Co", "Co", "Si", "Si", "Si", "Si", "Si", "Si", "Si", "Si", "Si", "Si", "Si", "Si", "Si", "Si", "Si", "Si", "Co", "Co", "Co", "Co", "Co", "Co", "Co", "Co", "Si", "Si", "Si", "Si", "Si", "Si", "Si", "Si", "Si", "Si", "Si", "Si", "Si", "Si", "Si", "Si", "Co", "Co", "Co", "Co", "Co", "Co", "Co", "Co", "Si", "Si", "Si", "Si", "Si", "Si", "Si", "Si", "Si", "Si", "Si", "Si", "Si", "Si", "Si", "Si", "Co", "Co", "Co", "Co", "Co", "Co", "Co", "Co", "Si", "Si", "Si", "Si", "Si", "Si", "Si", "Si", "Si", "Si", "Si", "Si", "Si", "Si", "Si", "Si", "Co", "Co", "Co", "Co", "Co", "Co", "Co", "Co", "Si", "Si", "Si", "Si", "Si", "Si", "Si", "Si"], "positions_A": [[-12.213, -38.897, 19.175], [-12.194, -37.064, 17.624], [-12.187, -37.002, 20.854], [-8.983, -38.895, 19.168], [-8.953, -37.067, 17.61], [-8.963, -37.003, 20.851], [-10.568, -36.104, 19.115], [-10.549, -34.356, 17.455], [-10.553, -34.132, 20.692], [-12.159, -33.321, 18.916], [-12.142, -31.609, 17.195], [-12.138, -31.302, 20.414], [-7.336, -36.11, 19.13], [-7.317, -34.366, 17.485], [-7.311, -34.13, 20.7], [-8.925, -33.332, 18.926], [-8.875, -31.647, 17.199], [-8.907, -31.31, 20.419], [-10.514, -30.551, 18.616], [-10.493, -28.823, 16.878], [-10.539, -28.56, 20.137], [-12.152, -27.742, 18.379], [-12.244, -25.873, 16.791], [-12.233, -25.837, 20.018], [-7.291, -30.542, 18.632], [-7.302, -28.785, 16.936], [-7.307, -28.54, 20.146], [-8.939, -27.741, 18.385], [-9.002, -25.858, 16.816], [-9.005, -25.824, 20.029], [-10.644, -24.898, 18.332], [-10.702, -22.916, 16.915], [-10.695, -23.112, 20.128], [-12.329, -22.074, 18.491], [-12.304, -20.062, 17.179], [-12.302, -20.375, 20.388], [-7.4, -24.885, 18.344], [-7.523, -22.923, 16.859], [-7.454, -23.109, 20.129], [-9.08, -22.067, 18.515], [-9.087, -20.059, 17.177], [-9.068, -20.362, 20.398], [-10.68, -19.274, 18.803], [-10.636, -17.286, 17.464], [-10.645, -17.554, 20.675], [-7.447, -19.276, 18.795], [-7.406, -17.29, 17.446], [-7.408, -17.562, 20.671], [-9.014, -16.488, 19.054], [-8.988, -14.565, 17.61], [-8.986, -14.692, 20.845], [-5.786, -16.487, 19.052], [-5.75, -14.567, 17.615], [-5.759, -14.691, 20.843], [-4.243, -3.07, 14.317], [0.045, 0.052, 14.349], [-6.256, -9.385, 14.405], [-2.043, -6.212, 14.351], [-3.99, -12.526, 14.372], [-5.982, -18.841, 14.374], [-1.771, -15.683, 14.368], [-3.731, -22.012, 14.377], [-4.282, -0.782, 14.592], [-1.559, -22.865, 14.606], [-6.377, -7.041, 14.482], [-2.15, -3.892, 14.622], [-4.104, -10.22, 14.437], [-6.111, -16.557, 14.436], [-1.872, -13.386, 14.45], [-3.836, -19.735, 14.451], [-2.176, -1.63, 14.31], [-5.961, -23.716, 14.293], [-4.239, -7.935, 14.371], [-6.472, -4.765, 14.344], [-1.965, -11.078, 14.395], [-3.974, -17.403, 14.386], [-6.216, -14.247, 14.382], [-1.702, -20.562, 14.35], [-1.01, -3.15, 12.6], [-3.233, 0.0, 12.6], [-3.031, -9.45, 12.6], [-5.254, -6.3, 12.6], [-0.808, -12.599, 12.6], [-2.829, -18.899, 12.6], [-5.052, -15.749, 12.6], [-7.072, -22.049, 12.6], [-1.061, -0.788, 12.617], [-4.9, -22.836, 12.617], [-3.081, -7.087, 12.617], [-5.304, -3.937, 12.617], [-0.859, -10.237, 12.617], [-2.879, -16.537, 12.617], [-5.102, -13.387, 12.617], [-7.123, -19.686, 12.617], [-5.355, -1.575, 12.6], [-2.728, -23.624, 12.6], [-0.909, -7.875, 12.6], [-3.132, -4.725, 12.6], [-5.153, -11.024, 12.6], [-7.173, -17.324, 12.6], [-2.93, -14.174, 12.6], [-4.95, -20.474, 12.6], [-4.243, -3.15, 10.728], [-8.082, -25.199, 10.728], [-6.264, -9.45, 10.728], [-2.021, -6.3, 10.728], [-4.041, -12.599, 10.728], [-6.062, -18.899, 10.728], [-1.819, -15.749, 10.728], [-3.839, -22.049, 10.728], [-4.294, -0.788, 10.731], [-1.667, -22.836, 10.731], [-6.314, -7.087, 10.731], [-2.071, -3.937, 10.731], [-4.092, -10.237, 10.731], [-6.112, -16.537, 10.731], [-1.869, -13.387, 10.731], [-3.89, -19.686, 10.731], [-2.122, -1.575, 10.728], [-5.961, -23.624, 10.728], [-4.142, -7.875, 10.728], [-6.365, -4.725, 10.728], [-1.92, -11.024, 10.728], [-3.94, -17.324, 10.728], [-6.163, -14.174, 10.728], [-1.718, -20.474, 10.728], [-1.01, -3.15, 8.836], [-4.85, -25.199, 8.836], [-3.031, -9.45, 8.836], [-5.254, -6.3, 8.836], [-0.808, -12.599, 8.836], [-2.829, -18.899, 8.836], [-5.052, -15.749, 8.836], [-7.072, -22.049, 8.836], [-1.061, -0.788, 8.882], [-4.9, -22.836, 8.882], [-3.081, -7.087, 8.882], [-5.304, -3.937, 8.882], [-0.859, -10.237, 8.882], [-2.879, -16.537, 8.882], [-5.102, -13.387, 8.882], [-7.123, -19.686, 8.882], [-5.355, -1.575, 8.836], [-2.728, -23.624, 8.836], [-0.909, -7.875, 8.836], [-3.132, -4.725, 8.836], [-5.153, -11.024, 8.836], [-7.173, -17.324, 8.836], [-2.93, -14.174, 8.836], [-4.95, -20.474, 8.836], [-4.243, -3.15, 7.037], [0.0, 0.0, 7.037], [-6.264, -9.45, 7.037], [-2.021, -6.3, 7.037], [-4.041, -12.599, 7.037], [-6.062, -18.899, 7.037], [-1.819, -15.749, 7.037], [-3.839, -22.049, 7.037], [-4.294, -0.788, 6.983], [-1.667, -22.836, 6.983], [-6.314, -7.087, 6.983], [-2.071, -3.937, 6.983], [-4.092, -10.237, 6.983], [-6.112, -16.537, 6.983], [-1.869, -13.387, 6.983], [-3.89, -19.686, 6.983], [-2.122, -1.575, 7.037], [-5.961, -23.624, 7.037], [-4.142, -7.875, 7.037], [-6.365, -4.725, 7.037], [-1.92, -11.024, 7.037], [-3.94, -17.324, 7.037], [-6.163, -14.174, 7.037], [-1.718, -20.474, 7.037]]}}, {"contact_thickness": "6 planes", "contact_strains": [0.0314, -0.0084], "area_A2": 162.93, "weight": 0.5, "values": {"electron_barrier_eV": 0.601, "hole_barrier_eV": 1.329, "work_function_of_slab_underside_eV": 5.026, "vacuum_level_change_on_adding_sheet_eV": -1.057, "rigid_work_of_separation_J_per_m2": 0.573, "spacing_between_outer_planes_A": 2.841}, "largest_force_eV_per_A": 0.022, "structure_from_learned_potential": {"cell_A": [[-6.466, 0.0, 0.0], [-1.616, -25.199, 0.0], [0.0, 0.0, 29.661]], "symbols": ["W", "S", "Se", "W", "S", "Se", "W", "S", "Se", "W", "S", "Se", "W", "S", "Se", "W", "S", "Se", "W", "S", "Se", "W", "S", "Se", "W", "S", "Se", "W", "S", "Se", "W", "S", "Se", "W", "S", "Se", "W", "S", "Se", "W", "S", "Se", "W", "S", "Se", "W", "S", "Se", "W", "S", "Se", "W", "S", "Se", "Si", "Si", "Si", "Si", "Si", "Si", "Si", "Si", "Co", "Co", "Co", "Co", "Co", "Co", "Co", "Co", "Si", "Si", "Si", "Si", "Si", "Si", "Si", "Si", "Si", "Si", "Si", "Si", "Si", "Si", "Si", "Si", "Co", "Co", "Co", "Co", "Co", "Co", "Co", "Co", "Si", "Si", "Si", "Si", "Si", "Si", "Si", "Si", "Si", "Si", "Si", "Si", "Si", "Si", "Si", "Si", "Co", "Co", "Co", "Co", "Co", "Co", "Co", "Co", "Si", "Si", "Si", "Si", "Si", "Si", "Si", "Si", "Si", "Si", "Si", "Si", "Si", "Si", "Si", "Si", "Co", "Co", "Co", "Co", "Co", "Co", "Co", "Co", "Si", "Si", "Si", "Si", "Si", "Si", "Si", "Si", "Si", "Si", "Si", "Si", "Si", "Si", "Si", "Si", "Co", "Co", "Co", "Co", "Co", "Co", "Co", "Co", "Si", "Si", "Si", "Si", "Si", "Si", "Si", "Si", "Co", "Co", "Co", "Co", "Co", "Co", "Co", "Co", "Si", "Si", "Si", "Si", "Si", "Si", "Si", "Si", "Si", "Si", "Si", "Si", "Si", "Si", "Si", "Si"], "positions_A": [[-12.214, -38.9, 20.954], [-12.197, -37.046, 19.431], [-12.191, -37.027, 22.661], [-8.983, -38.904, 20.955], [-8.959, -37.057, 19.424], [-8.965, -37.028, 22.66], [-10.57, -36.108, 20.936], [-10.546, -34.333, 19.314], [-10.546, -34.158, 22.55], [-12.153, -33.318, 20.789], [-12.126, -31.59, 19.103], [-12.126, -31.313, 22.315], [-7.339, -36.114, 20.948], [-7.307, -34.344, 19.341], [-7.309, -34.157, 22.556], [-8.919, -33.331, 20.792], [-8.856, -31.625, 19.1], [-8.9, -31.322, 22.317], [-10.502, -30.541, 20.518], [-10.487, -28.812, 18.79], [-10.526, -28.559, 22.063], [-12.138, -27.743, 20.294], [-12.248, -25.883, 18.704], [-12.226, -25.834, 21.935], [-7.277, -30.535, 20.54], [-7.281, -28.779, 18.864], [-7.294, -28.543, 22.064], [-8.931, -27.742, 20.302], [-8.997, -25.87, 18.746], [-8.997, -25.83, 21.945], [-10.638, -24.905, 20.244], [-10.702, -22.944, 18.83], [-10.693, -23.113, 22.028], [-12.332, -22.091, 20.38], [-12.295, -20.1, 19.045], [-12.305, -20.364, 22.248], [-7.404, -24.887, 20.248], [-7.524, -22.946, 18.76], [-7.452, -23.108, 22.036], [-9.082, -22.077, 20.404], [-9.093, -20.093, 19.044], [-9.06, -20.35, 22.26], [-10.68, -19.281, 20.656], [-10.638, -17.321, 19.279], [-10.636, -17.535, 22.491], [-7.443, -19.284, 20.631], [-7.39, -17.317, 19.248], [-7.409, -17.546, 22.48], [-9.008, -16.491, 20.841], [-8.984, -14.568, 19.39], [-8.99, -14.695, 22.628], [-5.783, -16.495, 20.855], [-5.751, -14.585, 19.406], [-5.756, -14.691, 22.633], [-4.246, -3.08, 16.229], [0.045, 0.038, 16.256], [-6.246, -9.37, 16.292], [-2.04, -6.212, 16.254], [-3.991, -12.529, 16.268], [-5.993, -18.856, 16.259], [-1.771, -15.689, 16.255], [-3.746, -22.037, 16.28], [-4.281, -0.783, 16.495], [-1.561, -22.867, 16.506], [-6.378, -7.031, 16.4], [-2.151, -3.893, 16.528], [-4.098, -10.217, 16.358], [-6.122, -16.562, 16.361], [-1.874, -13.392, 16.382], [-3.843, -19.738, 16.366], [-2.186, -1.632, 16.208], [-5.966, -23.711, 16.204], [-4.218, -7.909, 16.27], [-6.466, -4.754, 16.241], [-1.959, -11.068, 16.281], [-3.974, -17.409, 16.278], [-6.21, -14.234, 16.277], [-1.716, -20.574, 16.241], [-1.01, -3.15, 14.519], [-3.233, 0.0, 14.519], [-3.031, -9.45, 14.519], [-5.254, -6.3, 14.519], [-0.808, -12.599, 14.519], [-2.829, -18.899, 14.519], [-5.052, -15.749, 14.519], [-7.072, -22.049, 14.519], [-1.061, -0.788, 14.503], [-4.9, -22.836, 14.503], [-3.081, -7.087, 14.503], [-5.304, -3.937, 14.503], [-0.859, -10.237, 14.503], [-2.879, -16.537, 14.503], [-5.102, -13.387, 14.503], [-7.123, -19.686, 14.503], [-5.355, -1.575, 14.519], [-2.728, -23.624, 14.519], [-0.909, -7.875, 14.519], [-3.132, -4.725, 14.519], [-5.153, -11.024, 14.519], [-7.173, -17.324, 14.519], [-2.93, -14.174, 14.519], [-4.95, -20.474, 14.519], [-4.243, -3.15, 12.6], [-8.082, -25.199, 12.6], [-6.264, -9.45, 12.6], [-2.021, -6.3, 12.6], [-4.041, -12.599, 12.6], [-6.062, -18.899, 12.6], [-1.819, -15.749, 12.6], [-3.839, -22.049, 12.6], [-4.294, -0.788, 12.658], [-1.667, -22.836, 12.658], [-6.314, -7.087, 12.658], [-2.071, -3.937, 12.658], [-4.092, -10.237, 12.658], [-6.112, -16.537, 12.658], [-1.869, -13.387, 12.658], [-3.89, -19.686, 12.658], [-2.122, -1.575, 12.6], [-5.961, -23.624, 12.6], [-4.142, -7.875, 12.6], [-6.365, -4.725, 12.6], [-1.92, -11.024, 12.6], [-3.94, -17.324, 12.6], [-6.163, -14.174, 12.6], [-1.718, -20.474, 12.6], [-1.01, -3.15, 10.772], [-4.85, -25.199, 10.772], [-3.031, -9.45, 10.772], [-5.254, -6.3, 10.772], [-0.808, -12.599, 10.772], [-2.829, -18.899, 10.772], [-5.052, -15.749, 10.772], [-7.072, -22.049, 10.772], [-1.061, -0.788, 10.716], [-4.9, -22.836, 10.716], [-3.081, -7.087, 10.716], [-5.304, -3.937, 10.716], [-0.859, -10.237, 10.716], [-2.879, -16.537, 10.716], [-5.102, -13.387, 10.716], [-7.123, -19.686, 10.716], [-5.355, -1.575, 10.772], [-2.728, -23.624, 10.772], [-0.909, -7.875, 10.772], [-3.132, -4.725, 10.772], [-5.153, -11.024, 10.772], [-7.173, -17.324, 10.772], [-2.93, -14.174, 10.772], [-4.95, -20.474, 10.772], [-4.243, -3.15, 8.832], [0.0, 0.0, 8.832], [-6.264, -9.45, 8.832], [-2.021, -6.3, 8.832], [-4.041, -12.599, 8.832], [-6.062, -18.899, 8.832], [-1.819, -15.749, 8.832], [-3.839, -22.049, 8.832], [-4.294, -0.788, 8.908], [-1.667, -22.836, 8.908], [-6.314, -7.087, 8.908], [-2.071, -3.937, 8.908], [-4.092, -10.237, 8.908], [-6.112, -16.537, 8.908], [-1.869, -13.387, 8.908], [-3.89, -19.686, 8.908], [-2.122, -1.575, 8.832], [-5.961, -23.624, 8.832], [-4.142, -7.875, 8.832], [-6.365, -4.725, 8.832], [-1.92, -11.024, 8.832], [-3.94, -17.324, 8.832], [-6.163, -14.174, 8.832], [-1.718, -20.474, 8.832], [-1.061, -0.788, 7.0], [-4.9, -22.836, 7.0], [-3.081, -7.087, 7.0], [-5.304, -3.937, 7.0], [-0.859, -10.237, 7.0], [-2.879, -16.537, 7.0], [-5.102, -13.387, 7.0], [-7.123, -19.686, 7.0], [-5.355, -1.575, 7.054], [-2.728, -23.624, 7.054], [-0.909, -7.875, 7.054], [-3.132, -4.725, 7.054], [-5.153, -11.024, 7.054], [-7.173, -17.324, 7.054], [-2.93, -14.174, 7.054], [-4.95, -20.474, 7.054], [-1.01, -3.15, 7.054], [-3.233, 0.0, 7.054], [-3.031, -9.45, 7.054], [-5.254, -6.3, 7.054], [-0.808, -12.599, 7.054], [-2.829, -18.899, 7.054], [-5.052, -15.749, 7.054], [-7.072, -22.049, 7.054]]}, "structure_after_dft": {"cell_A": [[-6.466, 0.0, 0.0], [-1.616, -25.199, 0.0], [0.0, 0.0, 29.661]], "symbols": ["W", "S", "Se", "W", "S", "Se", "W", "S", "Se", "W", "S", "Se", "W", "S", "Se", "W", "S", "Se", "W", "S", "Se", "W", "S", "Se", "W", "S", "Se", "W", "S", "Se", "W", "S", "Se", "W", "S", "Se", "W", "S", "Se", "W", "S", "Se", "W", "S", "Se", "W", "S", "Se", "W", "S", "Se", "W", "S", "Se", "Si", "Si", "Si", "Si", "Si", "Si", "Si", "Si", "Co", "Co", "Co", "Co", "Co", "Co", "Co", "Co", "Si", "Si", "Si", "Si", "Si", "Si", "Si", "Si", "Si", "Si", "Si", "Si", "Si", "Si", "Si", "Si", "Co", "Co", "Co", "Co", "Co", "Co", "Co", "Co", "Si", "Si", "Si", "Si", "Si", "Si", "Si", "Si", "Si", "Si", "Si", "Si", "Si", "Si", "Si", "Si", "Co", "Co", "Co", "Co", "Co", "Co", "Co", "Co", "Si", "Si", "Si", "Si", "Si", "Si", "Si", "Si", "Si", "Si", "Si", "Si", "Si", "Si", "Si", "Si", "Co", "Co", "Co", "Co", "Co", "Co", "Co", "Co", "Si", "Si", "Si", "Si", "Si", "Si", "Si", "Si", "Si", "Si", "Si", "Si", "Si", "Si", "Si", "Si", "Co", "Co", "Co", "Co", "Co", "Co", "Co", "Co", "Si", "Si", "Si", "Si", "Si", "Si", "Si", "Si", "Co", "Co", "Co", "Co", "Co", "Co", "Co", "Co", "Si", "Si", "Si", "Si", "Si", "Si", "Si", "Si", "Si", "Si", "Si", "Si", "Si", "Si", "Si", "Si"], "positions_A": [[-12.218, -38.905, 21.071], [-12.195, -37.073, 19.517], [-12.19, -37.008, 22.748], [-8.986, -38.903, 21.067], [-8.956, -37.078, 19.506], [-8.965, -37.009, 22.747], [-10.569, -36.112, 21.011], [-10.55, -34.365, 19.35], [-10.552, -34.138, 22.586], [-12.159, -33.328, 20.81], [-12.144, -31.616, 19.092], [-12.138, -31.31, 22.31], [-7.338, -36.118, 21.022], [-7.315, -34.374, 19.376], [-7.313, -34.138, 22.592], [-8.926, -33.34, 20.816], [-8.874, -31.653, 19.088], [-8.91, -31.32, 22.312], [-10.516, -30.56, 20.508], [-10.498, -28.827, 18.774], [-10.545, -28.571, 22.033], [-12.159, -27.751, 20.277], [-12.251, -25.88, 18.688], [-12.243, -25.847, 21.918], [-7.291, -30.548, 20.528], [-7.308, -28.791, 18.838], [-7.312, -28.551, 22.046], [-8.943, -27.747, 20.286], [-9.01, -25.866, 18.722], [-9.012, -25.835, 21.933], [-10.649, -24.906, 20.236], [-10.709, -22.928, 18.823], [-10.703, -23.122, 22.035], [-12.334, -22.085, 20.395], [-12.31, -20.075, 19.084], [-12.312, -20.385, 22.293], [-7.411, -24.896, 20.243], [-7.531, -22.931, 18.76], [-7.463, -23.119, 22.03], [-9.091, -22.077, 20.418], [-9.1, -20.069, 19.08], [-9.076, -20.371, 22.301], [-10.689, -19.283, 20.709], [-10.646, -17.297, 19.368], [-10.65, -17.561, 22.579], [-7.455, -19.287, 20.696], [-7.41, -17.3, 19.348], [-7.416, -17.571, 22.572], [-9.021, -16.497, 20.954], [-8.992, -14.575, 19.507], [-8.992, -14.698, 22.742], [-5.792, -16.496, 20.956], [-5.755, -14.579, 19.514], [-5.762, -14.696, 22.743], [-4.247, -3.08, 16.198], [0.042, 0.05, 16.227], [-6.261, -9.4, 16.279], [-2.049, -6.226, 16.232], [-4.003, -12.541, 16.251], [-5.991, -18.844, 16.252], [-1.783, -15.692, 16.247], [-3.737, -22.012, 16.253], [-4.282, -0.782, 16.489], [-1.563, -22.867, 16.505], [-6.374, -7.04, 16.381], [-2.147, -3.89, 16.521], [-4.099, -10.221, 16.336], [-6.114, -16.555, 16.337], [-1.872, -13.388, 16.352], [-3.838, -19.733, 16.352], [-2.173, -1.629, 16.189], [-5.959, -23.707, 16.174], [-4.227, -7.928, 16.255], [-6.466, -4.762, 16.226], [-1.954, -11.071, 16.272], [-3.965, -17.386, 16.26], [-6.202, -14.233, 16.258], [-1.697, -20.548, 16.227], [-1.01, -3.15, 14.492], [-3.233, 0.0, 14.492], [-3.031, -9.45, 14.492], [-5.254, -6.3, 14.492], [-0.808, -12.599, 14.492], [-2.829, -18.899, 14.492], [-5.052, -15.749, 14.492], [-7.072, -22.049, 14.492], [-1.061, -0.788, 14.485], [-4.9, -22.836, 14.485], [-3.081, -7.087, 14.485], [-5.304, -3.937, 14.485], [-0.859, -10.237, 14.485], [-2.879, -16.537, 14.485], [-5.102, -13.387, 14.485], [-7.123, -19.686, 14.485], [-5.355, -1.575, 14.492], [-2.728, -23.624, 14.492], [-0.909, -7.875, 14.492], [-3.132, -4.725, 14.492], [-5.153, -11.024, 14.492], [-7.173, -17.324, 14.492], [-2.93, -14.174, 14.492], [-4.95, -20.474, 14.492], [-4.243, -3.15, 12.59], [-8.082, -25.199, 12.59], [-6.264, -9.45, 12.59], [-2.021, -6.3, 12.59], [-4.041, -12.599, 12.59], [-6.062, -18.899, 12.59], [-1.819, -15.749, 12.59], [-3.839, -22.049, 12.59], [-4.294, -0.788, 12.629], [-1.667, -22.836, 12.629], [-6.314, -7.087, 12.629], [-2.071, -3.937, 12.629], [-4.092, -10.237, 12.629], [-6.112, -16.537, 12.629], [-1.869, -13.387, 12.629], [-3.89, -19.686, 12.629], [-2.122, -1.575, 12.59], [-5.961, -23.624, 12.59], [-4.142, -7.875, 12.59], [-6.365, -4.725, 12.59], [-1.92, -11.024, 12.59], [-3.94, -17.324, 12.59], [-6.163, -14.174, 12.59], [-1.718, -20.474, 12.59], [-1.01, -3.15, 10.752], [-4.85, -25.199, 10.752], [-3.031, -9.45, 10.752], [-5.254, -6.3, 10.752], [-0.808, -12.599, 10.752], [-2.829, -18.899, 10.752], [-5.052, -15.749, 10.752], [-7.072, -22.049, 10.752], [-1.061, -0.788, 10.721], [-4.9, -22.836, 10.721], [-3.081, -7.087, 10.721], [-5.304, -3.937, 10.721], [-0.859, -10.237, 10.721], [-2.879, -16.537, 10.721], [-5.102, -13.387, 10.721], [-7.123, -19.686, 10.721], [-5.355, -1.575, 10.752], [-2.728, -23.624, 10.752], [-0.909, -7.875, 10.752], [-3.132, -4.725, 10.752], [-5.153, -11.024, 10.752], [-7.173, -17.324, 10.752], [-2.93, -14.174, 10.752], [-4.95, -20.474, 10.752], [-4.243, -3.15, 8.836], [0.0, 0.0, 8.836], [-6.264, -9.45, 8.836], [-2.021, -6.3, 8.836], [-4.041, -12.599, 8.836], [-6.062, -18.899, 8.836], [-1.819, -15.749, 8.836], [-3.839, -22.049, 8.836], [-4.294, -0.788, 8.888], [-1.667, -22.836, 8.888], [-6.314, -7.087, 8.888], [-2.071, -3.937, 8.888], [-4.092, -10.237, 8.888], [-6.112, -16.537, 8.888], [-1.869, -13.387, 8.888], [-3.89, -19.686, 8.888], [-2.122, -1.575, 8.836], [-5.961, -23.624, 8.836], [-4.142, -7.875, 8.836], [-6.365, -4.725, 8.836], [-1.92, -11.024, 8.836], [-3.94, -17.324, 8.836], [-6.163, -14.174, 8.836], [-1.718, -20.474, 8.836], [-1.061, -0.788, 6.978], [-4.9, -22.836, 6.978], [-3.081, -7.087, 6.978], [-5.304, -3.937, 6.978], [-0.859, -10.237, 6.978], [-2.879, -16.537, 6.978], [-5.102, -13.387, 6.978], [-7.123, -19.686, 6.978], [-5.355, -1.575, 7.051], [-2.728, -23.624, 7.051], [-0.909, -7.875, 7.051], [-3.132, -4.725, 7.051], [-5.153, -11.024, 7.051], [-7.173, -17.324, 7.051], [-2.93, -14.174, 7.051], [-4.95, -20.474, 7.051], [-1.01, -3.15, 7.051], [-3.233, 0.0, 7.051], [-3.031, -9.45, 7.051], [-5.254, -6.3, 7.051], [-0.808, -12.599, 7.051], [-2.829, -18.899, 7.051], [-5.052, -15.749, 7.051], [-7.072, -22.049, 7.051]]}}], "notes_on_the_results": {"notes": ["in the first cell, the atoms of the sheet's lowest plane lie from 2.38 to 3.21 Å over the contact's top plane, and the barriers are means over places that differ by up to 0.16 eV", "in the second cell, the atoms of the sheet's lowest plane lie from 2.39 to 3.22 Å over the contact's top plane, and the barriers are means over places that differ by up to 0.18 eV", "the sheet is polar, so its ionisation energy and affinity are those of the side that faces the contact; on the free sheet's far side the vacuum level differs from that side's by −0.71 eV, in r²SCAN", "some of the sheet's atoms lie about a bond's length from the contact's, so mixed states may lie in its gap"]}, "run_times": ["starting structure from the learned potential PET-MAD, 2 runs (174 to 198 atoms): 222 to 270 s each on 16 vCPUs (AMD EPYC).", "r²SCAN+rVV10 relaxation in our DFT code, 2 runs (174 to 198 atoms): 1,104 to 1,768 s each on 60 vCPUs (Intel Xeon).", "r²SCAN+rVV10 single point in our DFT code, 2 runs (174 to 198 atoms): 431 to 502 s each on 60 vCPUs (AMD EPYC, Intel Xeon).", "r²SCAN+rVV10 single points on the whole and its two parts in our DFT code, 2 runs (174 to 198 atoms): 730 to 933 s each on 60 vCPUs (AMD EPYC, Intel Xeon)."]}